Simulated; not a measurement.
{"formula": "Cu2Ag5", "space_group": "C2/m", "property": "optical response and colour of a metal", "method": {"name": "r²SCAN", "program": "dft", "known_error": "In our tests on 21 metals, its reflectance near 633 nm missed the measured one by 4 percentage points in the median, but by 19 to 28 in copper, TiN and AuAl₂, and in an earlier test by 38 in VN."}, "notes": ["The spectrum is that of independent particles, without local fields or spin–orbit coupling. The free electrons' damping isn't calculated, but taken as 0.1 eV. The transitions between bands are smeared by 0.1 eV, and their lifetimes, which would smooth peaks and dips, are left out.", "A reflectance is a flat surface's at normal incidence, and the colour is that of its mirror reflection in daylight. They and ε are means over polarisations. The film is free-standing and has that mean ε, and the sunlight is AM1.5G. The sphere is far smaller than the wavelength, and a value for a range is a mean over photon energy.", "r²SCAN puts the filled d bands of Cu and Ag too high, so any transitions from them begin too low, in a true metal by some tenths of an eV.", "The lowest plasmon is taken as the first energy at which ε₁ rises through zero with an ε₂ under 2, or under 5 if that zero is sharp."], "caution": "The crystal's structure or ground state is in some doubt; see the notes after the results.", "values": {"unscreened_plasma_energy_of_free_electrons_eV": 8.53, "least_unscreened_plasma_energy_over_polarisations_eV": 8.36, "polarisation_of_plasmon_and_onset": "none, as they are those of the mean ε", "lowest_plasmon_eV": null, "interband_onset_eV": null, "reflectance_percent": {"450 nm": 63, "550 nm": 81, "633 nm": 92, "650 nm": 93}, "permittivity_at_633_nm": {"ε1": -15, "ε2": 2.6}, "interband_ε2": {"0.5 eV": 24, "0.75 eV": 9.8, "1 eV": 3.6, "1.25 eV": 1.9, "1.5 eV": 1.3, "2 eV": 1.8, "3 eV": 3.9, "5 eV": 4.0}, "plasmonic_quality_−ε1/ε2_at_633_nm": 5.6, "colour_CIELAB": {"L*": 92, "a*": 2, "b*": 15, "C*": 15}, "sunlight_absorbed_by_an_opaque_piece_percent": 14, "daylight_through_a_10_nm_film_percent": 54, "width_of_hyperbolic_range_eV": 0.0, "absorption_of_a_small_sphere_in_water_um2_per_um3": {"400 to 700 nm": 38, "700 to 1350 nm": 0.62}, "mean_interband_ε2_from_800_to_2500_nm": 6.4}, "structure": {"cell": {"a": 9.535, "b": 2.858, "c": 8.038, "beta": 91.93}, "sites": [["Cu", "4i", 0.1637, 0, 0.5691], ["Ag", "2a", 0, 0, 0], ["Ag", "4i", 0.276, 0, 0.1555], ["Ag", "4i", 0.447, 0, 0.6836]], "relaxed_in": "r²SCAN", "starting_structure": "a calculated one from the Open Quantum Materials Database"}, "ground_state": {"method": "r²SCAN", "program": "dft", "energy_above_hull_meV_per_atom": 64, "magnetic_order": "none"}, "notes_on_the_results": {"notes": ["The free electrons' plasma energy is 8.53 eV (8.7 along b, 8.6 at 7° from a and 8.4 nearly perpendicular to the ab plane). The mean ε₁ first rises through zero at 7.32 eV, but with an ε₂ of 2.2 that is too damped to count as a plasmon. With such a loss a zero counts only if its width is under a fifth of its energy, and this one's width is more than that energy. The mean ε has no plasmon up to 23 eV.", "Up to 8 eV, the mean ε₂ of the transitions between bands has a local peak of 5.5 at 4.2 eV. It is already over 1 at 0.3 eV, the lowest energy that is looked at, so no onset is given.", "At 633 nm, depending on the polarisation, the reflectance runs from 90 to 93%, a contrast of 4 points by the unrounded values.", "Between 0.5 and 5 eV, a small sphere of it in water absorbs with its most prominent peak at 3.27 eV, where its cross-section for each volume is 81 μm² per μm³ and ε is −2.6 + 3.7i. By 5 eV that cross-section has risen further, to 98. The sphere's plasmon needs ε₁ near −3.5 and a small ε₂.", "From 7.25 eV to 7.40 eV, ε₁ is negative for one polarisation and positive for another. But to count as hyperbolic it has to be larger in size than ε₂ in both, and no such range is 0.05 eV wide. Within that stretch it comes nearest at 7.34 eV, where ε is −0.04 + 2.1i at 32° from a and 0.05 + 2.1i along b.", "The remaining notes are on the crystal's structure and ground state.", "Another structure of this formula, one from OQMD in space group I4/mmm, lies 18 meV per atom below the crystal."]}, "run_times": {"this_property": ["r²SCAN single point with independent-particle optics (7 atoms, 600 k-points, 300-point k-mesh for the optics, 103 bands, k·p interpolation between the k-points): 89 s on 4 vCPUs (AMD EPYC)."]}}